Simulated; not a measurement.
{"material": "rutile TiO₂ with 2 In for Ti and 2 Cl for O in 8 formula units, in the lowest arrangement found, stress-free", "wanted": "its energy against competing phases", "series": ["rutile TiO₂ with 2 M for Ti and 2 Cl for O in 8 formula units, in the lowest arrangement found, stress-free: M changes", "rutile TiO₂ with 2 In for Ti in 8 formula units, made neutral, in the lowest arrangement found, stress-free: what makes it neutral changes", "rutile TiO₂ with n times 1 In for Ti and 1 Cl for O, in the lowest arrangement found, stress-free: the share changes"], "method": "Plane-wave PAW DFT in VASP 6.6.1 (a patched build, r10 and r13), at 0 K and without spin, in a neutral periodic cell, Ti₆In₂O₁₄Cl₂. It has a cutoff of 600 eV, mostly the GW potentials, a correction for Pulay stress, and 16 k-points, moved a quarter of a step off Γ. The learned potential PET-MAD relaxed all 96 distinct arrangements of the added and missing atoms. It then searched for distortions from 222 shaken starts, and PBEsol relaxed its lowest minimum. The arrangements had two searches, of which the second and longer favoured symmetric ones, and replaced the first only if PBEsol put it 3 meV per formula unit lower. As the cell repeats, its added In atoms form endless sheets of sites under 4.7 Å apart. Each functional relaxed the atoms and the lattice itself, and went on downhill wherever a vibration at Γ was unstable, alone or with a strain, whose stiffness was taken from the learned potential. So only distortions with this cell's period were tried. Each other phase has its own search and relaxations, in a cell and on a k-mesh of its own. The α-PbO₂-type cell had no test of its vibrations in DFT. For the α-PbO₂-type cell, each functional relaxed PBEsol's lowest form and at least one other, which PBEsol put within 20 meV per formula unit of its lowest, or within 5 meV for each 1% less volume, and which was over 2% denser or the first search's lowest. Each kept its own lowest that was still that phase. In r²SCAN+rVV10 and the LDA the kept form came from a start that PBEsol had put higher. The other functionals then relaxed each such form too, and took it if it was lower and still that phase. HSE06's energies are for the r²SCAN+rVV10 structures, as PBEsol's on a fine k-mesh plus the hybrid's change from it on a coarse one. For the α-PbO₂-type cell it has the lower of two: on the form that r²SCAN+rVV10 kept, and on that functional's relaxation of the one that PBEsol had chosen.", "definitions": "A formula unit is that of the undoped host, TiO₂, with its share of any added or missing atoms. Energies have no zero-point or thermal part, and no surfaces. A cell's framework is the bonds of the cations on Ti's sites, up to 1.3 times each one's mean length. The cell counts as its phase while it keeps most of the ideal framework's bonds, gains few others, and keeps roughly its shape, so it may be tilted, distorted, or rebuilt around a dopant. Coordinations are Hoppe's effective ones.", "known_errors": ["Against measurements, where the first method is judged by marks that were set beforehand.", "The enthalpy from undoped rutile to anatase, brookite and α-PbO₂-type TiO₂, in r²SCAN+rVV10, PBEsol, the LDA and HSE06: 3 changes are off by 169%, 287%, 240% and 305% of their mean size (mark 50%); the sign is right in 0, 0, 0 and 0 of 3 (mark 100%). That misses.", "Every method here puts undoped anatase, brookite and α-PbO₂-type TiO₂ below rutile, though all three are measured to lie above it.", "In four cases, finer k-meshes moved these energies by up to 1.5 meV per formula unit (6% of that difference), and HSE06's by up to 4 meV (1% of that one).", "A doped cell is one arrangement, and not an average over them. So the arrangement, and the cell's shape, can decide the sign of a change, and of a trend with the share.", "The learned potential slightly favours polar forms. Of the first 135 cells that were searched again from another seed, two ended lower, by 1 and 4 meV per formula unit. "], "doubts": ["Some of these results are doubtful; see the notes after them."], "the anatase phase's energy over the rutile one's, in meV per formula unit": {"r²SCAN+rVV10": 64.5, "PBEsol": -2.1, "LDA": 71.6, "HSE06": -64.9, "methods_agree_on_the_sign": "no"}, "the α-PbO₂-type phase's energy over the rutile one's, in meV per formula unit": {"r²SCAN+rVV10": 18.7, "PBEsol": 12.3, "LDA": 20.0, "HSE06": 9.6, "methods_agree_on_the_sign": "yes"}, "changes": {"from": "rutile TiO₂, stress-free", "the anatase phase's energy over the rutile one's, in meV per formula unit": {"r²SCAN+rVV10": 68.8, "PBEsol": 60.7, "LDA": 106.2, "HSE06": 26.4, "methods_agree_on_the_sign": "yes"}, "the α-PbO₂-type phase's energy over the rutile one's, in meV per formula unit": {"r²SCAN+rVV10": 45.3, "PBEsol": 34.7, "LDA": 48.5, "HSE06": 15.8, "methods_agree_on_the_sign": "yes"}}, "each_phase_in_r²SCAN+rVV10": {"rutile": {"space_group": "Imma", "a_b_c_A": [4.836, 4.836, 3.111], "volume_per_formula_unit_A3": 36.12, "mean_bond_A_and_coordination": {"Ti": [1.928, 4.9], "In": [2.168, 5.5]}, "framework's_bonds": {"ideal": 48, "lost": 2, "new": 0}, "largest_shift_from_an_ideal_site_A": 0.49, "HSE06_gap_eV": 3.61}, "anatase": {"space_group": "Cm", "a_b_c_A": [3.719, 4.792, 9.369], "volume_per_formula_unit_A3": 41.71, "mean_bond_A_and_coordination": {"Ti": [1.892, 4.7], "In": [2.147, 4.7]}, "framework's_bonds": {"ideal": 48, "lost": 7, "new": 0}, "largest_shift_from_an_ideal_site_A": 0.62, "HSE06_gap_eV": 4.47}, "α-PbO₂-type": {"space_group": "P-1", "a_b_c_A": [4.912, 5.897, 5.043], "volume_per_formula_unit_A3": 36.04, "mean_bond_A_and_coordination": {"Ti": [1.91, 4.7], "In": [2.186, 5.0]}, "framework's_bonds": {"ideal": 48, "lost": 6, "new": 2}, "largest_shift_from_an_ideal_site_A": 0.64, "HSE06_gap_eV": 4.11}}, "notes_on_the_results": {"doubts": ["From some starts the learned potential relaxed the anatase cell into another structure, which it put about 20 meV per formula unit lower, so that cell is probably only metastable.", "The α-PbO₂-type cell ends in a different form in each functional, so their values are for different structures, in which some distances differ by about 1.4 Å or more, even at one volume.", "The α-PbO₂-type cell is partly rebuilt, since in r²SCAN+rVV10 and the LDA its framework has 2 bonds that the ideal phase lacks.", "The α-PbO₂-type cell is partly rebuilt, since in PBEsol its framework has 4 bonds that the ideal phase lacks.", "HSE06's energy for the α-PbO₂-type cell isn't for the form that r²SCAN+rVV10 kept, but for another of that functional's relaxed forms, which HSE06 puts 11 meV per formula unit lower."]}, "run_times": ["a search with the learned potential PET-MAD, 3 runs (24 atoms): 216 to 243 s each on 16 vCPUs (AMD EPYC).", "a search with the learned potential PET-MAD, 3 runs (24 atoms): 180 to 332 s each on 32 vCPUs (AMD EPYC).", "PBEsol relaxation in VASP, 13 runs (24 atoms): 95 to 352 s each on 16 vCPUs (AMD EPYC, Intel Xeon).", "PBEsol forces on displaced atoms in VASP, 7 runs (24 atoms): 852 to 1,600 s each on 16 vCPUs (AMD EPYC).", "r²SCAN+rVV10 relaxation in VASP, 6 runs (24 atoms): 378 to 1,180 s each on 16 vCPUs (AMD EPYC, Intel Xeon).", "PBEsol permittivity and Born charges by perturbation theory in VASP, 3 runs (24 atoms): 948 to 2,141 s each on 16 vCPUs (AMD EPYC).", "r²SCAN+rVV10 forces on displaced atoms in VASP, 10 runs (24 atoms): 439 to 1,464 s each on 16 vCPUs (AMD EPYC).", "LDA relaxation in VASP, 6 runs (24 atoms): 77 to 556 s each on 16 vCPUs (AMD EPYC, Intel Xeon).", "LDA forces on displaced atoms in VASP, 3 runs (24 atoms): 395 to 1,123 s each on 16 vCPUs (AMD EPYC, Intel Xeon).", "r²SCAN+rVV10 relaxation under constant forces in VASP, 2 runs (24 atoms): 1,736 to 2,018 s each on 16 vCPUs (AMD EPYC, Intel Xeon).", "r²SCAN+rVV10 levels on a fine mesh in VASP (24 atoms): 629 s on 16 vCPUs (AMD EPYC).", "PBEsol relaxation under constant forces in VASP (24 atoms): 534 s on 16 vCPUs (AMD EPYC).", "PBEsol levels on a fine mesh in VASP, 5 runs (24 atoms): 287 to 627 s each on 16 vCPUs (AMD EPYC, Intel Xeon).", "LDA permittivity and Born charges by perturbation theory in VASP (24 atoms): 1,915 s on 16 vCPUs (AMD EPYC).", "LDA relaxation under constant forces in VASP (24 atoms): 503 s on 16 vCPUs (AMD EPYC).", "LDA levels on a fine mesh in VASP (24 atoms): 204 s on 16 vCPUs (Intel Xeon).", "HSE06 single point in VASP, 4 runs (24 atoms): 764 to 887 s each on 32 vCPUs (AMD EPYC, Intel Xeon).", "dielectric-dependent hybrid single point in VASP (24 atoms): 746 s on 32 vCPUs (AMD EPYC).", "a relaxation with the learned potential PET-MAD (24 atoms): 43 s on 8 vCPUs (AMD EPYC)."]}